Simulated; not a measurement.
{"series": "A radical breaks one of a surface atom's bonds (the surface: Si(111), with one H on each top Si atom; the site: 1; the bond: to *Si (a back bond); the atom's end groups: Cl₃; the atom's bonds to the solid: 1; the atom that the radical attacks: the reacting one; the added atom: Ge)", "what_changes": "the etchant", "about": "These values are gathered from the members' own records, and the series may have further members that aren't given here. A pair of members is compared in the methods that have both. The methods disagree on it if two put it in opposite orders, each by more than any stated margin, and it's otherwise too close to tell if one is within that margin. Signs are counted likewise. A percentage is null where the mean size is within the margin. Agreement between methods doesn't show that they're right.", "quantities": [{"quantity": "the largest rise on the whole way from the reactants to the products, any desorption included, in eV", "methods_and_checks": ["Plane-wave PAW DFT on slabs in the DFT code, with no zero-point terms. A learned potential proposed the structures, r²SCAN+rVV10 converged them, and any other method is a single point on those. For five abstractions of H from silanes and germane by H or Br atoms in the gas, whose measured activation energies are 0.03 to 0.22 eV, r²SCAN+rVV10 and HSE06-D3(BJ) gave no barrier, and CCSD(T) on r²SCAN+rVV10's paths was 67% too low, so all missed our mark. The highest step of one atom's removal didn't predict the measured activation energies of eight whole etches of Si and SiO₂, and missed our mark. Three of those, all by halogens or their atoms, had a stage for which no path to a stable product was found, and the other five were off by 0.8 eV on average (about 80%). RPBE has no dispersion term, so can put a state that dispersion binds, as it does a large adsorbed molecule, far too high. The methods' agreement is therefore also counted without it. A value “on a cluster” is a hybrid's on the slab, corrected to the named method on a cluster that is cut from it, and so isn't independent of that hybrid's."], "members": [{"member": "Cl", "note": "Its own record lists a doubt. One of its states has partly filled levels, and so no true spin state. Its path was found by leading the etchant in along one line, and a free one may react elsewhere first.", "r²SCAN+rVV10": 0.32, "HSE06-D3(BJ)": 0.52, "rev-vdW-DF2": 0.34, "RPBE": 0.28}, {"member": "H", "note": "Its own record lists a doubt. One of its states has partly filled levels, and so no true spin state. ", "r²SCAN+rVV10": 0.31, "CCSD(T) on a cluster": 0.41, "HSE06-D3(BJ)": 0.49, "rev-vdW-DF2": 0.34, "RPBE": 0.17, "ωB97M-V on a cluster": 0.43}], "agreement": {"margin": 0.03, "all methods but RPBE and CCSD(T) on a cluster and ωB97M-V on a cluster": {"on_each_member's_sign": {"agree": 2, "disagree": 0}, "on_each_pair's_order": {"agree": 0, "disagree": 0, "too_close_to_tell": 1}}, "all methods": {"on_each_member's_sign": {"agree": 2, "disagree": 0}, "on_each_pair's_order": {"agree": 0, "disagree": 0, "too_close_to_tell": 1}}, "HSE06-D3(BJ) against r²SCAN+rVV10": {"on_each_member's_sign": {"agree": 2, "disagree": 0}, "on_each_pair's_order": {"agree": 0, "disagree": 0, "too_close_to_tell": 1}, "mean_difference": 0.19, "mean_absolute_difference_as_percent_of_the_mean_size": 60.3, "mean_absolute_difference_in_changes_between_members_as_percent_of_their_mean_size": null}, "rev-vdW-DF2 against r²SCAN+rVV10": {"on_each_member's_sign": {"agree": 2, "disagree": 0}, "on_each_pair's_order": {"agree": 0, "disagree": 0, "too_close_to_tell": 1}, "mean_difference": 0.025, "mean_absolute_difference_as_percent_of_the_mean_size": 7.9, "mean_absolute_difference_in_changes_between_members_as_percent_of_their_mean_size": null}, "RPBE against r²SCAN+rVV10": {"on_each_member's_sign": {"agree": 2, "disagree": 0}, "on_each_pair's_order": {"agree": 0, "disagree": 0, "too_close_to_tell": 1}, "mean_difference": -0.09, "mean_absolute_difference_as_percent_of_the_mean_size": 28.6, "mean_absolute_difference_in_changes_between_members_as_percent_of_their_mean_size": null}}}, {"quantity": "the adsorption energy, in eV", "methods_and_checks": ["Plane-wave PAW DFT on slabs in the DFT code, with no zero-point terms. A learned potential proposed the structures, r²SCAN+rVV10 converged them, and any other method is a single point on those. For five abstractions of H from silanes and germane by H or Br atoms in the gas, whose measured activation energies are 0.03 to 0.22 eV, r²SCAN+rVV10 and HSE06-D3(BJ) gave no barrier, and CCSD(T) on r²SCAN+rVV10's paths was 67% too low, so all missed our mark. The highest step of one atom's removal didn't predict the measured activation energies of eight whole etches of Si and SiO₂, and missed our mark. Three of those, all by halogens or their atoms, had a stage for which no path to a stable product was found, and the other five were off by 0.8 eV on average (about 80%). RPBE has no dispersion term, so can put a state that dispersion binds, as it does a large adsorbed molecule, far too high. The methods' agreement is therefore also counted without it. A value “on a cluster” is a hybrid's on the slab, corrected to the named method on a cluster that is cut from it, and so isn't independent of that hybrid's."], "members": [{"member": "Cl", "note": "Its own record lists a doubt. One of its states has partly filled levels, and so no true spin state.", "r²SCAN+rVV10": -0.31, "CCSD(T) on a cluster": -0.08, "HSE06-D3(BJ)": -0.24, "rev-vdW-DF2": -0.39, "RPBE": -0.15, "ωB97M-V on a cluster": -0.16}, {"member": "H", "note": "Its own record lists a doubt. One of its states has partly filled levels, and so no true spin state. ", "r²SCAN+rVV10": -0.05, "CCSD(T) on a cluster": 0.0, "HSE06-D3(BJ)": -0.01, "rev-vdW-DF2": -0.04, "RPBE": 0.06, "ωB97M-V on a cluster": 0.04}], "agreement": {"margin": 0.03, "all methods but CCSD(T) on a cluster and RPBE and ωB97M-V on a cluster": {"on_each_member's_sign": {"agree": 1, "disagree": 0, "too_close_to_tell": 1}, "on_each_pair's_order": {"agree": 1, "disagree": 0}}, "all methods": {"on_each_member's_sign": {"agree": 1, "disagree": 1}, "on_each_pair's_order": {"agree": 1, "disagree": 0}}, "HSE06-D3(BJ) against r²SCAN+rVV10": {"on_each_member's_sign": {"agree": 1, "disagree": 0, "too_close_to_tell": 1}, "on_each_pair's_order": {"agree": 1, "disagree": 0}, "mean_difference": 0.055, "mean_absolute_difference_as_percent_of_the_mean_size": 30.6, "mean_absolute_difference_in_changes_between_members_as_percent_of_their_mean_size": 11.5}, "rev-vdW-DF2 against r²SCAN+rVV10": {"on_each_member's_sign": {"agree": 2, "disagree": 0}, "on_each_pair's_order": {"agree": 1, "disagree": 0}, "mean_difference": -0.035, "mean_absolute_difference_as_percent_of_the_mean_size": 25.0, "mean_absolute_difference_in_changes_between_members_as_percent_of_their_mean_size": 34.6}, "CCSD(T) on a cluster against r²SCAN+rVV10": {"on_each_member's_sign": {"agree": 1, "disagree": 0, "too_close_to_tell": 1}, "on_each_pair's_order": {"agree": 1, "disagree": 0}, "mean_difference": 0.14, "mean_absolute_difference_as_percent_of_the_mean_size": 77.8, "mean_absolute_difference_in_changes_between_members_as_percent_of_their_mean_size": 69.2}, "RPBE against r²SCAN+rVV10": {"on_each_member's_sign": {"agree": 1, "disagree": 1}, "on_each_pair's_order": {"agree": 1, "disagree": 0}, "mean_difference": 0.135, "mean_absolute_difference_as_percent_of_the_mean_size": 75.0, "mean_absolute_difference_in_changes_between_members_as_percent_of_their_mean_size": 19.2}, "ωB97M-V on a cluster against r²SCAN+rVV10": {"on_each_member's_sign": {"agree": 1, "disagree": 1}, "on_each_pair's_order": {"agree": 1, "disagree": 0}, "mean_difference": 0.12, "mean_absolute_difference_as_percent_of_the_mean_size": 66.7, "mean_absolute_difference_in_changes_between_members_as_percent_of_their_mean_size": 23.1}}}, {"quantity": "the reaction energy, in eV", "methods_and_checks": ["Plane-wave PAW DFT on slabs in the DFT code, with no zero-point terms. A learned potential proposed the structures, r²SCAN+rVV10 converged them, and any other method is a single point on those. For five abstractions of H from silanes and germane by H or Br atoms in the gas, whose measured activation energies are 0.03 to 0.22 eV, r²SCAN+rVV10 and HSE06-D3(BJ) gave no barrier, and CCSD(T) on r²SCAN+rVV10's paths was 67% too low, so all missed our mark. The highest step of one atom's removal didn't predict the measured activation energies of eight whole etches of Si and SiO₂, and missed our mark. Three of those, all by halogens or their atoms, had a stage for which no path to a stable product was found, and the other five were off by 0.8 eV on average (about 80%). RPBE has no dispersion term, so can put a state that dispersion binds, as it does a large adsorbed molecule, far too high. The methods' agreement is therefore also counted without it. A value “on a cluster” is a hybrid's on the slab, corrected to the named method on a cluster that is cut from it, and so isn't independent of that hybrid's."], "members": [{"member": "Cl", "note": "Its own record lists a doubt. One of its states has partly filled levels, and so no true spin state.", "r²SCAN+rVV10": -0.94, "CCSD(T) on a cluster": -0.62, "HSE06-D3(BJ)": -0.66, "rev-vdW-DF2": -0.84, "RPBE": -1.46, "ωB97M-V on a cluster": -0.68}, {"member": "H", "note": "Its own record lists a doubt. One of its states has partly filled levels, and so no true spin state. ", "r²SCAN+rVV10": -0.55, "CCSD(T) on a cluster": -0.39, "HSE06-D3(BJ)": -0.26, "rev-vdW-DF2": -0.56, "RPBE": -1.22, "ωB97M-V on a cluster": -0.36}], "agreement": {"margin": 0.03, "all methods but CCSD(T) on a cluster and RPBE and ωB97M-V on a cluster": {"on_each_member's_sign": {"agree": 2, "disagree": 0}, "on_each_pair's_order": {"agree": 1, "disagree": 0}}, "all methods": {"on_each_member's_sign": {"agree": 2, "disagree": 0}, "on_each_pair's_order": {"agree": 1, "disagree": 0}}, "HSE06-D3(BJ) against r²SCAN+rVV10": {"on_each_member's_sign": {"agree": 2, "disagree": 0}, "on_each_pair's_order": {"agree": 1, "disagree": 0}, "mean_difference": 0.285, "mean_absolute_difference_as_percent_of_the_mean_size": 38.3, "mean_absolute_difference_in_changes_between_members_as_percent_of_their_mean_size": 2.6}, "rev-vdW-DF2 against r²SCAN+rVV10": {"on_each_member's_sign": {"agree": 2, "disagree": 0}, "on_each_pair's_order": {"agree": 1, "disagree": 0}, "mean_difference": 0.045, "mean_absolute_difference_as_percent_of_the_mean_size": 7.4, "mean_absolute_difference_in_changes_between_members_as_percent_of_their_mean_size": 28.2}, "CCSD(T) on a cluster against r²SCAN+rVV10": {"on_each_member's_sign": {"agree": 2, "disagree": 0}, "on_each_pair's_order": {"agree": 1, "disagree": 0}, "mean_difference": 0.24, "mean_absolute_difference_as_percent_of_the_mean_size": 32.2, "mean_absolute_difference_in_changes_between_members_as_percent_of_their_mean_size": 41.0}, "RPBE against r²SCAN+rVV10": {"on_each_member's_sign": {"agree": 2, "disagree": 0}, "on_each_pair's_order": {"agree": 1, "disagree": 0}, "mean_difference": -0.595, "mean_absolute_difference_as_percent_of_the_mean_size": 79.9, "mean_absolute_difference_in_changes_between_members_as_percent_of_their_mean_size": 38.5}, "ωB97M-V on a cluster against r²SCAN+rVV10": {"on_each_member's_sign": {"agree": 2, "disagree": 0}, "on_each_pair's_order": {"agree": 1, "disagree": 0}, "mean_difference": 0.225, "mean_absolute_difference_as_percent_of_the_mean_size": 30.2, "mean_absolute_difference_in_changes_between_members_as_percent_of_their_mean_size": 17.9}}}]}